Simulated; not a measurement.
{"formula": "La3Ru2Pd2Ge4", "space_group": "Immm", "property": "plasma frequency and Fermi velocity", "method": {"name": "r²SCAN", "program": "The DFT code and BoltzTraP2 26.3.1", "known_error": "In our tests on 28 metals, its plasma frequencies missed the measured ones by 13% in the median and were mostly too high, most of all in the magnets Fe and FeSn, at 1.7 and 2.6 times the measured."}, "notes": ["BoltzTraP2 interpolated the bands from 1056 irreducible k-points. The sums over the Fermi surface are at 300 K, without spin–orbit coupling. The plasma frequency is Drude's, unscreened. All electrons are taken to have one mean free path λ, which isn't calculated. Correlations that make electrons heavier are left out."], "structure": {"cell": {"a": 4.284, "b": 4.37, "c": 24.738}, "sites": [["La", "2a", 0, 0, 0], ["La", "4j", 0.5, 0, 0.3476], ["Ru", "4i", 0, 0, 0.2499], ["Pd", "4j", 0.5, 0, 0.0997], ["Ge", "4i", 0, 0, 0.4497], ["Ge", "4j", 0.5, 0, 0.2025]], "relaxed_in": "r²SCAN", "starting_structure": "a calculated one from the Open Quantum Materials Database"}, "values": {"plasma_frequency_eV": 2.61, "rms_fermi_velocity_1e5_m_per_s": 3.11, "resistivity_times_mean_free_path_1e-16_ohm_m2": 24.4, "lowest_plasma_frequency_eV": 2.42, "highest_plasma_frequency_eV": 2.86, "resistivity_times_mean_free_path_along_best_axis_1e-16_ohm_m2": 20.4, "resistivity_times_mean_free_path_along_worst_axis_1e-16_ohm_m2": 29.2}, "ground_state": {"method": "r²SCAN", "program": "dft", "energy_above_hull_meV_per_atom": 0, "magnetic_order": "none"}, "notes_on_the_results": {"notes": ["The plasma frequency is 2.86 eV along a, 2.54 along b and 2.42 along c, with a root mean square of 2.61. On their own k-mesh, these sums have 0.57 states per eV and atom at the Fermi level.", "The resistivity times λ is 20.4 × 10⁻¹⁶ Ω m² along a, 25.4 along b and 29.2 along c, with a harmonic mean of 24.4."]}, "run_times": {"this_property": ["r²SCAN single point with band energies, 7 runs (11 atoms, 200 k-points): from 17 s (bands at 75 k-points) to 56 s (bands at 1,056 k-points) on 16 vCPUs (AMD EPYC), summing to 3.4 min.", "BoltzTraP2, band interpolation and Boltzmann transport, 4 runs (11 atoms, 10 bands): from 4 s (75 irreducible k-points) to 11 s (1,056 irreducible k-points) on 4 vCPUs (AMD EPYC), summing to 25 s.", "Together these used 56 vCPU-minutes."]}}